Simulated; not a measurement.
{"formula": "KPdPu2Se4", "space_group": "Cmcm", "property": "electric field gradients and quadrupole couplings", "method": {"name": "r²SCAN+rVV10", "program": "dft", "known_error": "In our tests on 74 crystals, none a known magnet or with a U, 83 quadrupole couplings lay typically 10% from the measured ones, but small ones can be far off, and in four salts with nearly degenerate d orbitals Fe's Mössbauer splittings were mostly 1.6 to 3 times too large."}, "notes": ["The gradients are for atoms at rest. Vzz is the tensor's principal value of largest size. A coupling is the size of eQVzz/h, for the isotope's tabulated quadrupole moment Q (Stone, IAEA, INDC(NDS)-0833, 2021). A site's number counts its element's sites in the structure's order.", "Spin–orbit coupling is left out, which can move the gradients at and beside Pu. In our tests it moved some heavy elements' by next to nothing, and Bi's in Bi₂Se₃ by over half.", "The gradients are those of the magnetic state, whose order, uneven filling of the orbitals or slight distortion can give a site a gradient or an asymmetry that the structure's symmetry forbids. Where it makes a site's atoms differ, the largest is given. An NQR line leaves out the hyperfine field of that order, which would split it.", "The remaining notes are on the crystal's structure and ground state.", "A partly filled 5f shell has several states in r²SCAN, and a calculation can end in one that is up to 0.1 eV per atom above the lowest, with another gap and another ranking of the magnetic orders. In our tests, r²SCAN's volumes for metals with moments on plutonium ran from 6% too small to 10% too large.", "The ground state's moments on plutonium are the spins alone, without the orbital moments that spin–orbit coupling brings. The real moments on plutonium, and their order, may be quite different, and in many such metals they vanish.", "DFT can miss strong correlation in the 5f bands of plutonium, so the real states at the Fermi level may be quite different.", "r²SCAN+rVV10 can give a metal moments that are too large, or that the real one lacks, and can choose the wrong order."], "caution": "Some of these results are doubtful; see the notes after them.", "values": {"sites": {"K": {"Vzz_1e21_V_per_m2": 0.48, "asymmetry": 0.09, "Vzz_axis": "along c", "isotope": "39K", "quadrupole_coupling_size_MHz": 0.701, "highest_NQR_line_MHz": 0.351}, "Pd": {"Vzz_1e21_V_per_m2": null}, "Pu": {"Vzz_1e21_V_per_m2": null}, "Se1": {"Vzz_1e21_V_per_m2": -2.62, "asymmetry": 0.47}, "Se2": {"Vzz_1e21_V_per_m2": 17.1, "asymmetry": 0.59}, "Se3": {"Vzz_1e21_V_per_m2": 9.77, "asymmetry": 0.15}}}, "structure": {"cell": {"a": 4.11, "b": 14.315, "c": 14.346}, "sites": [["K", "4c", 0, 0.1168, 0.25], ["Pd", "4c", 0, 0.8453, 0.25], ["Pu", "8f", 0, 0.3669, 0.066], ["Se", "4a", 0, 0, 0], ["Se", "4c", 0, 0.4447, 0.25], ["Se", "8f", 0, 0.2676, 0.6098]], "relaxed_in": "r²SCAN+rVV10", "starting_structure": "a calculated one from the Alexandria database"}, "ground_state": {"method": "r²SCAN+rVV10", "program": "dft", "energy_above_hull_meV_per_atom": 39, "magnetic_order": "ferromagnetic", "kind_of_order_is_decided_in_this_method": false}, "notes_on_the_results": {"notes": ["In 10²¹ V/m², Vzz comes out as −1.51 (asymmetry 0.18) at Pd. That isn't given as a value, since it's what is left of large parts that cancel, on which our codes have disagreed.", "In 10²¹ V/m², Vzz comes out as −14.6 (asymmetry 0.48) at Pu. That isn't given as a value, since the f shell may be partly filled, and this calculation can't be relied on for which of its orbitals are filled.", "At Se1, Se2 and Se3, a coarser mesh of k-points may change the gradient by up to a quarter, or by 0.04 × 10²¹ V/m² where it is small.", "The remaining notes are on the crystal's structure and ground state.", "The magnetic order is undecided, since the lowest states are too close to rank with confidence.", "Spin–orbit coupling takes the ground state's density of states at the Fermi level from 0.52 to 0.89 per eV per atom. So large a change may come from a sharp peak, and is then unreliable."]}, "run_times": {"this_property": ["r²SCAN+rVV10 single point with electric field gradients (16 atoms, 576 k-points, spin-polarised): 10 min on 16 vCPUs (Intel Xeon).", "r²SCAN+rVV10 single point with electric field gradients (16 atoms, 240 k-points, spin-polarised): 10 min on 32 vCPUs (Intel Xeon).", "Together these used 8.1 vCPU-hours."]}}